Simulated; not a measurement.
{"formula": "Mg2Pt3Ge2", "space_group": "R3m", "property": "plasma frequency and Fermi velocity", "method": {"name": "r²SCAN", "program": "The DFT code and BoltzTraP2 26.3.1", "known_error": "In our tests on 28 metals, its plasma frequencies missed the measured ones by 13% in the median and were mostly too high, most of all in the magnets Fe and FeSn, at 1.7 and 2.6 times the measured."}, "notes": ["BoltzTraP2 interpolated the bands from 213 irreducible k-points. The sums over the Fermi surface are at 300 K, without spin–orbit coupling. The plasma frequency is Drude's, unscreened. All electrons are taken to have one mean free path λ, which isn't calculated. Correlations that make electrons heavier are left out."], "structure": {"cell": {"a": 4.376, "c": 21.038}, "sites": [["Mg", "3a", 0, 0, 0], ["Mg", "3a", 0, 0, 0.4846], ["Pt", "3a", 0, 0, 0.1229], ["Pt", "3a", 0, 0, 0.6171], ["Pt", "3a", 0, 0, 0.8701], ["Ge", "3a", 0, 0, 0.2486], ["Ge", "3a", 0, 0, 0.7414]], "relaxed_in": "r²SCAN", "starting_structure": "a calculated one from the Open Quantum Materials Database"}, "values": {"plasma_frequency_eV": 4.22, "rms_fermi_velocity_1e5_m_per_s": 4.14, "resistivity_times_mean_free_path_1e-16_ohm_m2": 13.9, "lowest_plasma_frequency_eV": 3.9, "highest_plasma_frequency_eV": 4.37, "resistivity_times_mean_free_path_along_best_axis_1e-16_ohm_m2": 13.7, "resistivity_times_mean_free_path_along_worst_axis_1e-16_ohm_m2": 14.4}, "ground_state": {"method": "r²SCAN", "program": "dft", "energy_above_hull_meV_per_atom": 118, "magnetic_order": "none"}, "notes_on_the_results": {"notes": ["The plasma frequency is 4.37 eV in the ab plane and 3.90 along c, with a root mean square of 4.22. On their own k-mesh, these sums have 0.66 states per eV and atom at the Fermi level.", "The resistivity times λ is 13.7 × 10⁻¹⁶ Ω m² in the ab plane and 14.4 along c, with a harmonic mean of 13.9."]}, "run_times": {"this_property": ["r²SCAN single point with band energies, 2 runs (7 atoms, 392 k-points): 20 s (bands at 88 k-points) and 28 s (bands at 213 k-points) on 4 vCPUs (AMD EPYC).", "r²SCAN single point with band energies (7 atoms, 392 k-points, bands at 320 k-points): 16 s on 16 vCPUs (Intel Xeon).", "BoltzTraP2, band interpolation and Boltzmann transport, 2 runs (7 atoms, 5 bands): 7 s (88 irreducible k-points) and 9 s (213 irreducible k-points) on 4 vCPUs (Intel Xeon).", "Together these used 8.5 vCPU-minutes."]}}